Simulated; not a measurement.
{"formula": "KMn(SeO4)2", "space_group": "P-1", "property": "Bader charges", "method": {"name": "r²SCAN, with Bader's analysis of the density", "program": "our DFT code", "known_error": "In our tests on over 100 crystals, our DFT code's and VASP's mean charges of an element differed by 0.01 e in the median, and by about 0.3 e at most, in perchlorates, where our DFT code's match a calculation with all the electrons."}, "notes": ["Sites are numbered by element in the order of the structure's list, and are given only where an element's atoms differ by 0.05 e or more.", "A Bader charge is not an oxidation state: in a salt it's usually smaller, and in an alloy it also counts how the atoms share the space.", "Our own script averages the atoms' charges, and gives any maximum of the density on a bond between two like atoms of a non-metal or metalloid to those atoms.", "The remaining notes are on the crystal's structure and ground state.", "r²SCAN can choose the wrong magnetic order, or give one to a crystal that really has none."], "caution": "The crystal's structure or ground state is in some doubt; see the notes after the results.", "structure": {"cell": {"a": 4.838, "b": 5.012, "c": 7.95, "alpha": 83.02, "beta": 85.35, "gamma": 68.09}, "sites": [["K", "1a", 0, 0, 0], ["Mn", "1b", 0, 0, 0.5], ["Se", "2i", 0.3846, 0.3709, 0.2958], ["O", "2i", 0.2372, 0.2331, 0.4646], ["O", "2i", 0.2435, 0.7758, 0.6859], ["O", "2i", 0.2788, 0.7183, 0.311], ["O", "2i", 0.3149, 0.3054, 0.1135]], "relaxed_in": "r²SCAN", "starting_structure": "a calculated one from the Materials Project"}, "values": {"mean_charges_e": {"K": 0.91, "Mn": 1.92, "Se": 2.98, "O": -1.1}, "charges_of_unlike_sites_e": {"O1": -1.09, "O2": -1.11, "O3": -1.12, "O4": -1.07}, "mean_basin_volumes_Å3": {"K": 20.1, "Mn": 7.8, "Se": 8.5, "O": 16.0}}, "ground_state": {"method": "r²SCAN", "program": "our DFT code", "energy_above_hull_meV_per_atom": 33, "magnetic_order": "antiferromagnetic"}, "notes_on_the_results": {"notes": ["The basins leave out 3% of the cell, where the density is under 0.001 electrons per bohr³.", "The remaining notes are on the crystal's structure and ground state.", "Without a U, the gap in r²SCAN of a compound with moments on an open d shell can be several times too narrow."]}, "run_times": {"this_property": ["Our DFT code, r²SCAN single point with Bader charges (24 atoms, 112 k-points, spin-polarised): 63 s on 16 vCPUs (AMD EPYC)."]}}